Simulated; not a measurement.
{"formula": "CoGa3", "space_group": "P4_2/mnm", "property": "phonon-limited electrical resistivity", "method": {"name": "Harmonic phonons and their coupling to the electrons by linear response in r²SCAN, without spin–orbit coupling, and then the Boltzmann equation, whose result our own script scales to the converged plasma energy", "program": "dft", "known_error": "In our tests it gave 0.35 to 1.6 times the measured resistivities of 37 compounds, and typically 0.85 times."}, "notes": ["The mesh of phonons stands for a supercell 13 Å wide. The electrons' smearing of 0.4 eV, with which the phonons were calculated, can hide a weak charge-density wave. For the sums over the Fermi surface, the phonons and their coupling were interpolated onto a much denser mesh.", "The resistivity that is given without an axis is the inverse of the conductivity's mean over directions, the mean free path is a mean too, and the plasma energy a root mean square.", "In our tests on 20 superconductors, λ in r²SCAN was typically 1.5 times the value inferred from experiment."], "caution": "Some of these results are doubtful; see the notes after them.", "structure": {"cell": {"a": 6.179, "c": 6.404}, "sites": [["Co", "4f", 0.1561, 0.1561, 0], ["Ga", "4c", 0, 0.5, 0], ["Ga", "8j", 0.3481, 0.3481, 0.2578]], "relaxed_in": "r²SCAN", "starting_structure": "a measured one from the Crystallography Open Database"}, "values": {"resistivity_300K_microohm_cm": 71, "resistivity_by_axis_300K_microohm_cm": {"a": 71, "c": 70}, "resistivity_rise_300K_percent_per_K": 0.35, "resistivity_77K_microohm_cm": 14, "resistivity_of_8nm_wire_along_best_of_three_axes_300K_microohm_cm": 120, "current_weighted_mean_free_path_300K_nm": 5.9, "drude_lifetime_300K_fs": 11, "electronic_thermal_conductivity_by_wiedemann_franz_300K_W_per_m_K": 10, "plasma_energy_eV": 2.5, "plasma_energy_by_axis_eV": {"a": 2.5, "c": 2.6}, "root_mean_square_fermi_speed_1e6_m_per_s": 0.44, "states_of_both_spins_at_fermi_level_per_eV_per_atom": 0.19, "electron_phonon_coupling_lambda": 0.43, "transport_electron_phonon_coupling": 0.43, "phonon_energy_below_which_half_of_the_transport_coupling_lies_meV": 10, "phonon_energy_below_which_half_of_the_resistivity_at_77K_lies_meV": 8.1}, "ground_state": {"method": "r²SCAN", "program": "dft", "energy_above_hull_meV_per_atom": 0, "magnetic_order": "none"}, "notes_on_the_results": {"notes": ["In μΩ cm, the resistivity is 1207 times the transport coupling, λ_tr, over the square of the plasma energy in eV, times 0.97 for how fully 300 K excites the phonons, and times 0.88 for the rest: the current favours the states that scatter least, and the bands change within kT of the Fermi level. The rise with temperature and the value at 77 K are by Ziman's formula, which at 77 K lay 10 to 80% above the full Boltzmann equation in our tests.", "The wire is a square one along c, the best of three directions at right angles, whose walls scatter every electron diffusely. Wires in other directions may differ: in our two tests on cubic metals, they gave up to 7% more in NiAl, and about twice as much in ReO₃.", "The mean free path isn't scaled to the converged plasma energy, and its convergence with the mesh for the Fermi surface wasn't checked. With an eighth of the points on the mesh for the Fermi surface, the resistivity comes out 7% lower, and changes by up to 9% along single directions, and the wire's differs by 2%. That is usually mostly the coarser mesh's own error, and no error bar. The full mesh's density of states is within 3% of the converged one. The phonons' own mesh wasn't refined. At q = (0, 0, 0.5), q = (0.5, 0, 0.5) and q = (0.5, 0.5, 0.5) in the reciprocal axes of the cell that is given, where a distortion would double the primitive cell, the phonons are merely interpolated, so an instability there could be missed."]}, "run_times": {"this_property": ["r²SCAN single point, 2 runs (16 atoms): 8 s (36 k-points) and 28 s (360 k-points) on 4 vCPUs (AMD EPYC).", "r²SCAN relaxation (16 atoms, 150 k-points, 2 steps): 7 s on 16 vCPUs (AMD EPYC).", "r²SCAN DFPT electron–phonon coupling with its ground state, Boltzmann resistivity and Eliashberg equations (16 atoms, 216 k-points, 8-point q-mesh, 4,096-point fine k- and q-mesh): 3.2 h on 60 vCPUs (Intel Xeon).", "Together these used 195 vCPU-hours."]}}